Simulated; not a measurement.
{"formula": "Ta2MoIr", "space_group": "Fm-3m", "property": "plasma frequency and Fermi velocity", "method": {"name": "r²SCAN", "program": "The DFT code and BoltzTraP2 26.3.1", "known_error": "In our tests on 28 metals, its plasma frequencies missed the measured ones by 13% in the median and were mostly too high, most of all in the magnets Fe and FeSn, at 1.7 and 2.6 times the measured."}, "notes": ["BoltzTraP2 interpolated the bands from 120 irreducible k-points. The sums over the Fermi surface are at 300 K, without spin–orbit coupling. The plasma frequency is Drude's, unscreened. All electrons are taken to have one mean free path λ, which isn't calculated. Correlations that make electrons heavier are left out."], "structure": {"cell": {"a": 6.383}, "sites": [["Ta", "8c", 0.25, 0.25, 0.25], ["Mo", "4a", 0, 0, 0], ["Ir", "4b", 0.5, 0.5, 0.5]], "relaxed_in": "r²SCAN", "starting_structure": "a calculated one from the Materials Project"}, "values": {"plasma_frequency_eV": 4.69, "rms_fermi_velocity_1e5_m_per_s": 4.42, "resistivity_times_mean_free_path_1e-16_ohm_m2": 10.5}, "ground_state": {"method": "r²SCAN", "program": "dft", "energy_above_hull_meV_per_atom": 31, "magnetic_order": "none"}, "notes_on_the_results": {"notes": ["On their own k-mesh, these sums have 0.70 states per eV and atom at the Fermi level."]}, "run_times": {"this_property": ["r²SCAN single point with band energies, 3 runs (4 atoms, 9×9×9 k-mesh): from 5 s (bands at 47 k-points) to 13 s (bands at 320 k-points) on 4 vCPUs (AMD EPYC), summing to 27 s.", "BoltzTraP2, band interpolation and Boltzmann transport, 2 runs (4 atoms, 4 bands): 6 s (47 irreducible k-points) and 7 s (120 irreducible k-points) on 4 vCPUs (AMD EPYC).", "Together these used 2.7 vCPU-minutes."]}}